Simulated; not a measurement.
{"formula": "Sr2Ag7In", "space_group": "P-4m2", "property": "electric field gradients and quadrupole couplings", "method": {"name": "r²SCAN", "program": "dft", "known_error": "In our tests on 74 crystals, 83 quadrupole couplings of various elements lay typically 10% from the measured ones, and within 25% four times in five, though small ones can be far off."}, "notes": ["The gradients are for atoms at rest. Vzz is the tensor's principal value of largest size. A coupling is the size of eQVzz/h, for the isotope's tabulated quadrupole moment Q (Stone, IAEA, INDC(NDS)-0833, 2021). A site's number counts its element's sites in the structure's order.", "Spin–orbit coupling is left out, which can move the gradients at and beside In. In our tests it moved some heavy elements' by next to nothing, and Bi's in Bi₂Se₃ by over half."], "caution": "Some of these results are doubtful; see the notes after them.", "values": {"sites": {"Sr": {"Vzz_1e21_V_per_m2": 2.55, "asymmetry": 0.47, "isotope": "87Sr", "quadrupole_coupling_size_MHz": 18.8, "highest_NQR_line_MHz": 3.07}, "Ag1": {"Vzz_1e21_V_per_m2": 2.56, "asymmetry": 0.0}, "Ag2": {"Vzz_1e21_V_per_m2": 2.62, "asymmetry": 0.0}, "Ag3": {"Vzz_1e21_V_per_m2": 1.4, "asymmetry": 0.0}, "Ag4": {"Vzz_1e21_V_per_m2": -7.28, "asymmetry": 0.61}, "Ag5": {"Vzz_1e21_V_per_m2": -8.44, "asymmetry": 0.05}, "In": {"Vzz_1e21_V_per_m2": -7.95, "asymmetry": 0.0, "Vzz_axis": "along c", "isotope": "115In", "quadrupole_coupling_size_MHz": 148, "highest_NQR_line_MHz": 24.7}}}, "structure": {"cell": {"a": 4.365, "c": 12.431}, "sites": [["Sr", "2g", 0, 0.5, 0.2434], ["Ag", "1a", 0, 0, 0], ["Ag", "1b", 0.5, 0.5, 0], ["Ag", "1c", 0.5, 0.5, 0.5], ["Ag", "2g", 0, 0.5, 0.6442], ["Ag", "2g", 0, 0.5, 0.862], ["In", "1d", 0, 0, 0.5]], "relaxed_in": "r²SCAN", "starting_structure": "a calculated one from the Alexandria database"}, "ground_state": {"method": "r²SCAN", "program": "dft", "energy_above_hull_meV_per_atom": 66, "magnetic_order": "none"}, "notes_on_the_results": {"notes": ["By Löwdin's projections, In's p orbital along the axis of Vzz holds 0.93 electrons, and the two across it 0.78 each on average. These counts move charge from anions to cations, so they compare only between sites with like neighbours, and to about 0.03 electron. In our tests an imbalance of under 0.2 electron followed the gradient poorly.", "At Sr, Ag1, Ag2, Ag3, Ag4 and Ag5, a coarser mesh of k-points may change the gradient by up to a quarter, or by 0.04 × 10²¹ V/m² where it is small."]}, "run_times": {"this_property": ["r²SCAN single point with electric field gradients, 2 runs (10 atoms): 22 s (864 k-points) and 34 s (1,690 k-points) on 16 vCPUs (Intel Xeon).", "r²SCAN single point (10 atoms, 384 k-points): 59 s on 4 vCPUs (Intel Xeon).", "Together these used 19 vCPU-minutes."]}}